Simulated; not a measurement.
{"formula": "RbNiThS3", "space_group": "Cmcm", "property": "altermagnetism and spin splitting", "method": {"name": "r²SCAN+rVV10", "program": "dft", "known_error": "Its classing of a given order agreed with a second analysis for all 137 antiferromagnets in our tests, so it is as sure as the calculated order and structure."}, "notes": ["The values leave out spin–orbit coupling.", "The remaining notes are on the crystal's structure and ground state.", "r²SCAN's large moments can open a gap in a chalcogenide or pnictide of Fe, Co or Ni that is really a metal, as FeSe is, though a real gap may also be over twice as wide.", "r²SCAN+rVV10 can choose the wrong magnetic order, or give one to a crystal that really has none."], "structure": {"cell": {"a": 4.088, "b": 13.955, "c": 10.697}, "sites": [["Rb", "4c", 0, 0.2606, 0.25], ["Ni", "4c", 0, 0.5356, 0.25], ["Th", "4a", 0, 0, 0], ["S", "4c", 0, 0.9509, 0.25], ["S", "8f", 0, 0.3751, 0.5684]], "relaxed_in": "r²SCAN+rVV10", "starting_structure": "a calculated one from the Open Quantum Materials Database"}, "values": {"is_altermagnet": false, "largest_spin_moment_within_a_sphere_μB": 0.84}, "ground_state": {"method": "r²SCAN+rVV10", "program": "dft", "energy_above_hull_meV_per_atom": 30, "magnetic_order": "antiferromagnetic"}, "notes_on_the_results": {"notes": ["In the calculated order, spins are opposed in all of the Ni–Ni pairs at 4.09 Å and in all at 5.44 Å. The real crystal's pattern can be another.", "It isn't an altermagnet, since a translation takes one spin's atoms to the other's, which makes the two spins' bands the same at every k-point. None of the orders that were searched is one."]}}